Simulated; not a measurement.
{"formula": "C17H12O4", "space_group": "P-1", "property": "refractive index and optical absorption", "method": {"name": "r²SCAN+rVV10 by independent particles, moved to HSE06's gap, without excitons, local fields, phonons or spin–orbit coupling", "program": "dft", "known_error": "In our tests on three crystals of molecules or rare-gas atoms the refractive index was 6 to 9% too high, partly because their relaxed cells are denser than the measured ones."}, "notes": ["Local fields, which are strong in a molecule or a molecular ion, would lower the index most along its bonds, and can halve the birefringence, though they hardly changed a carbonate's.", "The onsets rest on HSE06's gap, which is too narrow in such crystals, and leave out excitons, which lower a real edge and so take back much of that error, or reverse it. In our two tests, that gap lay 0.3 and 0.4 eV above the measured edge of absorption.", "Coordinates of k are in the reciprocal axes of the conventional cell.", "The remaining notes are on the crystal's structure and ground state.", "In a crystal of molecules, the gap in r²SCAN+rVV10 was typically 35 to 45% narrower than by G₀W₀ in our tests."], "structure": {"cell": {"a": 7.283, "b": 9.642, "c": 11.284, "alpha": 63.88, "beta": 77.18, "gamma": 63.06}, "sites": [["C", "2i", 0.1018, 0.3777, 0.3737], ["C", "2i", 0.106, 0.272, 0.5063], ["C", "2i", 0.2377, 0.4569, 0.323], ["C", "2i", 0.2404, 0.2504, 0.5902], ["C", "2i", 0.2415, 0.1452, 0.7316], ["C", "2i", 0.2442, 0.1542, 0.9365], ["C", "2i", 0.2506, 0.9, 0.9288], ["C", "2i", 0.253, 0.984, 0.7869], ["C", "2i", 0.247, 0.9921, 1.0034], ["C", "2i", 0.2468, 0.2447, 0.0053], ["C", "2i", 0.2518, 0.9183, 0.1416], ["C", "2i", 0.2493, 0.1676, 0.1423], ["C", "2i", 0.2518, 0.0061, 0.2104], ["C", "2i", 0.2565, 0.4133, 0.9378], ["C", "2i", 0.2822, 0.8842, 0.7086], ["C", "2i", 0.3738, 0.434, 0.4059], ["C", "2i", 0.3719, 0.3345, 0.5395], ["H", "2i", 0.0002, 0.7894, 0.4537], ["H", "2i", 0.0101, 0.5991, 0.6897], ["H", "2i", 0.14, 0.8745, 0.7046], ["H", "2i", 0.2381, 0.5361, 0.2188], ["H", "2i", 0.2389, 0.5931, 0.9798], ["H", "2i", 0.2528, 0.2354, 0.1963], ["H", "2i", 0.2574, 0.7913, 0.1908], ["H", "2i", 0.2562, 0.9503, 0.3173], ["H", "2i", 0.3377, 0.9378, 0.6081], ["H", "2i", 0.3927, 0.7547, 0.7572], ["H", "2i", 0.4835, 0.4915, 0.3649], ["H", "2i", 0.4724, 0.32, 0.6057], ["O", "2i", 0.2205, 0.4851, 0.0224], ["O", "2i", 0.2368, 0.2285, 0.8035], ["O", "2i", 0.2564, 0.7544, 0.9872], ["O", "2i", 0.2953, 0.4774, 0.8209]], "relaxed_in": "r²SCAN+rVV10", "starting_structure": "a measured one from the Crystallography Open Database"}, "values": {"refractive_index_at_long_wavelengths": 1.84, "electronic_permittivity": 3.4, "refractive_index_at_589_nm": 1.93, "refractive_index_at_589_nm_by_polarisation": {"at 37° from a": 1.58, "at 33° from b": 1.99, "at 57° from c": 2.17}, "birefringence_at_long_wavelengths": 0.481, "birefringence_at_589_nm": 0.585, "abbe_number": 12, "onset_of_direct_absorption_at_1_per_μm_eV": 3.54, "onset_above_band_gap_eV": 0.07, "onset_of_direct_absorption_at_10_per_μm_eV": 3.57, "direct_absorption_at_589_nm_per_μm": 0, "efficiency_of_an_ideal_solar_cell_0.5_μm_thick_by_direct_absorption_percent": 1.1}, "ground_state": {"method": "r²SCAN+rVV10", "program": "dft", "energy_above_hull_meV_per_atom": 208, "magnetic_order": "none"}, "notes_on_the_results": {"notes": ["Every transition is moved up by 0.69 eV, which makes the least direct gap 3.54 eV, as in HSE06. The band gap in HSE06 is 3.47 eV, and without phonons nothing is absorbed between the two.", "The transition across r²SCAN+rVV10's least direct gap, at a point near k = (0.28, 0.28, 0.47), is weak: its Kane energy 2|p|²/m is 0.60 eV, as a mean over polarisations. The first transition at that point whose mean Kane energy is 1 eV or more lies 1.78 eV higher. But absorption is strong just above that gap, so the transition across the least direct gap doesn't describe the edge.", "Some polarisation reaches 1 per μm at 3.54 eV, and at 4.02 eV all of them do, a spread of 0.49 eV. The first polarisation lies at 52° from b and the last at 34° from a, 73° apart.", "Up to 11 eV, the mean ε₂, smoothed by 0.1 eV, has peaks of 3.3 at 3.7 eV, 3.3 at 5.4 eV, 5.2 at 6.1 eV and 0.93 at 8.6 eV.", "The remaining notes are on the crystal's structure and ground state.", "Its volume ends 6% smaller than in the measured structure from which it began. The calculation leaves out thermal and zero-point expansion."]}, "run_times": {"this_property": ["HSE06 single point with band energies (66 atoms, 18 k-points, bands at 8 k-points): 31 s on 32 vCPUs (AMD EPYC).", "r²SCAN+rVV10 single point with independent-particle optics (66 atoms, 36 k-points, 260 bands, k·p interpolation between the k-points): 2.1 min on 16 vCPUs (Intel Xeon).", "r²SCAN+rVV10 single point with independent-particle optics (66 atoms, 36 k-points, 1 k-point for the optics, 92 empty bands): 22 s on 16 vCPUs (AMD EPYC).", "Together these used 55 vCPU-minutes."]}}